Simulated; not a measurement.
{"formula": "Mn6Rh5Pd", "space_group": "Cmmm", "property": "magnetic ground state among collinear orders", "method": {"name": "r²SCAN", "program": "dft", "known_error": "On metals of V to Ni other than oxides and halides in our tests, it told rightly whether a magnet has a net moment or is an antiferromagnet in 82 of 96, made strong magnets' net moments 14% too large on average, and gave moments to 13 of 22 that have no magnetic order. Its competing phases and elements may have used any of our builds. Put on one zero, their energies agreed within 0.13 meV per atom in nine of ten, but about one magnetic run in fifty ended in another state."}, "notes": ["The moments are spins alone, and a site's is that within a sphere whose radius is about 0.4 of its atom's shortest bond.", "A label such as Mn1 counts that element's sites, in the structure's order.", "Plain r²SCAN's moments in the antiferromagnetic metals that we tested were about right where the measured ones are large, but 1 to 2 μB too high where those are about 2 μB or less. Plain r²SCAN also gives moments, small or large, to many metals that have no magnetic order.", "r²SCAN's large moments on Mn made several metals' volumes over 5% too large in our tests."], "caution": "Some of these results are doubtful; see the notes after them.", "values": {"magnetic_order": "antiferromagnetic", "kind_of_order_is_decided_in_this_method": true, "net_moment_μB_per_formula_unit": 0.0, "site_moments_μB": {"Mn1": [3.99, -3.99], "Mn2": [3.91, -3.91], "Rh2": [0.29, -0.29]}, "list_of_orders": [{"order": "spins opposed in none of the Mn1–Mn1 pairs at 2.99 Å, 2/3 of the Mn2–Mn2 pairs at 3.01 Å, none of the Mn1–Mn2 pairs at 3.05 Å and all of the Mn2–Mn2 pairs at 3.07 Å", "energy_meV_per_magnetic_atom": -5.1}, {"order": "the ground state's order (spins opposed in none of the Mn1–Mn1 pairs at 2.99 Å, none of the Mn2–Mn2 pairs at 3.01 Å, all of the Mn1–Mn2 pairs at 3.05 Å and all of the Mn2–Mn2 pairs at 3.07 Å)", "energy_meV_per_magnetic_atom": -3.7}, {"order": "parallel spins", "energy_meV_per_magnetic_atom": 0}, {"order": "spins opposed in all of the Mn1–Mn1 pairs at 2.99 Å, none of the Mn2–Mn2 pairs at 3.01 Å, half of the Mn1–Mn2 pairs at 3.05 Å and none of the Mn2–Mn2 pairs at 3.07 Å", "energy_meV_per_magnetic_atom": 11.8}]}, "structure": {"cell": {"a": 4.299, "b": 12.885, "c": 6.115}, "sites": [["Mn", "4k", 0, 0, 0.2495], ["Mn", "8n", 0, 0.334, 0.2477], ["Rh", "2b", 0.5, 0, 0], ["Rh", "4i", 0, 0.1665, 0], ["Rh", "4j", 0, 0.1709, 0.5], ["Pd", "2c", 0.5, 0, 0.5]], "relaxed_in": "r²SCAN", "starting_structure": "a calculated one from the Alexandria database"}, "ground_state": {"method": "r²SCAN", "program": "dft", "energy_above_hull_meV_per_atom": 8}, "notes_on_the_results": {"notes": ["By their coarse meshes of k-points, the list's energies can be several meV off.", "Spins are opposed in all of the Mn1–Mn2 pairs at 3.03 Å and in none of the Mn2–Mn2 pairs at 3.05 Å.", "This is the lowest state found from 36 collinear starts. The list's distances and energies, per Mn, are from rougher runs with fewer k-points, on the structure relaxed from parallel spins. With the two compared states relaxed and with the full k-points, this state lies 10.8 meV per Mn below parallel spins. The order that is lowest in the list ends 2.9 meV per Mn above this one. The list leaves out further states, from +0.2 up."]}}